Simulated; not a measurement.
{"formula": "VGe2", "space_group": "Fddd", "property": "plasma frequency and Fermi velocity", "method": {"name": "r²SCAN", "program": "The DFT code and BoltzTraP2 26.3.1", "known_error": "In our tests on 28 metals, its plasma frequencies missed the measured ones by 13% in the median and were mostly too high, most of all in the magnets Fe and FeSn, at 1.7 and 2.6 times the measured."}, "notes": ["BoltzTraP2 interpolated the bands from 1330 irreducible k-points. The sums over the Fermi surface are at 300 K, without spin–orbit coupling. The plasma frequency is Drude's, unscreened. All electrons are taken to have one mean free path λ, which isn't calculated. Correlations that make electrons heavier are left out.", "These are the figures of the magnetic order that is given, and can change much with that order."], "caution": "The crystal's structure or ground state is in some doubt; see the notes after the results.", "values": {"plasma_frequency_eV": 3.37, "rms_fermi_velocity_1e5_m_per_s": 3.95, "resistivity_times_mean_free_path_1e-16_ohm_m2": 18.9, "lowest_plasma_frequency_eV": 3.15, "highest_plasma_frequency_eV": 3.61, "resistivity_times_mean_free_path_along_best_axis_1e-16_ohm_m2": 15.7, "resistivity_times_mean_free_path_along_worst_axis_1e-16_ohm_m2": 23.6, "spin_polarisation_of_current_percent": -28}, "structure": {"origin_choice": 2, "cell": {"a": 5.055, "b": 8.804, "c": 16.947}, "sites": [["V", "16g", 0.125, 0.125, 0.2525], ["Ge", "16f", 0.125, 0.2934, 0.125], ["Ge", "16g", 0.125, 0.125, 0.5422]], "relaxed_in": "r²SCAN", "starting_structure": "a calculated one from the Alexandria database"}, "ground_state": {"method": "r²SCAN", "program": "dft", "energy_above_hull_meV_per_atom": 132, "magnetic_order": "ferromagnetic", "kind_of_order_is_decided_in_this_method": false}, "notes_on_the_results": {"notes": ["The plasma frequency is 3.61 eV along b, 3.33 along a and 3.15 along c, with a root mean square of 3.37.", "The resistivity times λ is 15.7 × 10⁻¹⁶ Ω m² along b, 19.1 along a and 23.6 along c, with a harmonic mean of 18.9.", "The mean plasma frequency is 2.03 eV for the majority spin and 2.69 eV for the minority spin, which add in squares. In these sums the two spins have 0.21 and 0.22 states per eV and atom, with root-mean-square velocities of 3.40 and 4.42 × 10⁵ m/s. With one relaxation time, the current's spin polarisation is 28%, in favour of the minority spin.", "The remaining notes are on the crystal's structure and ground state.", "Another structure of this formula, one from the Materials Project in space group P6_222, lies 37 meV per atom below the crystal.", "The magnetic order is undecided, since the lowest states are too close to rank with confidence. DFT often gives a metal weak moments that the real one lacks, so this one's may not be real."]}, "run_times": {"this_property": ["r²SCAN single point with band energies, 8 runs (12 atoms, 480 k-points, spin-polarised): from 16 s (bands at 77 k-points) to 64 s (bands at 665 k-points) on 16 vCPUs (AMD EPYC), summing to 5.6 min.", "BoltzTraP2, band interpolation and Boltzmann transport, 4 runs (12 atoms): from 4 s (11 bands, 77 irreducible k-points) to 12 s (12 bands, 1,330 irreducible k-points) on 4 vCPUs (Intel Xeon), summing to 28 s.", "Together these used 91 vCPU-minutes."]}}